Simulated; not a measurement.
{"formula": "Cu3CoS4", "space_group": "P-43m", "property": "altermagnetism and spin splitting", "method": {"name": "r²SCAN", "program": "dft", "known_error": "Its classing of a given order agreed with a second analysis for all 137 antiferromagnets in our tests, so it is as sure as the calculated order and structure."}, "notes": ["The remaining notes are on the crystal's structure and ground state.", "Without a U, r²SCAN can turn an insulating sulfide or selenide with moments into a metal, as r²SCAN did GaV₄S₈ in our tests, though most such metals had no gap in HSE06 either.", "r²SCAN can give a metal moments that are too large, or that the real one lacks, and can choose the wrong order."], "caution": "The crystal's structure or ground state is in some doubt; see the notes after the results.", "values": {"is_altermagnet": false, "largest_spin_moment_within_a_sphere_μB": 2.24}, "structure": {"cell": {"a": 5.277}, "sites": [["Cu", "3c", 0, 0.5, 0.5], ["Co", "1b", 0.5, 0.5, 0.5], ["S", "4e", 0.2549, 0.2549, 0.2549]], "relaxed_in": "r²SCAN", "starting_structure": "a calculated one from the Alexandria database"}, "ground_state": {"method": "r²SCAN", "program": "dft", "energy_above_hull_meV_per_atom": 107, "magnetic_order": "antiferromagnetic"}, "notes_on_the_results": {"notes": ["In the calculated order, spins are opposed in 1/3 of the Co–Co pairs at 5.28 Å and in 2/3 at 7.46 Å. The real crystal's pattern can be another.", "It isn't an altermagnet, since a translation takes one spin's atoms to the other's, which makes the two spins' bands the same at every k-point. None of the orders that were searched is one.", "The remaining notes are on the crystal's structure and ground state.", "Another structure of this formula, one built by analogy in space group I-42m, lies 69 meV per atom below the crystal.", "The Co ions lie on a symmetry axis and, by a rough count from the net moment, may have their d level partly filled, and no run started from a Jahn–Teller distortion that alternates from ion to ion. So r²SCAN could have missed a gap that needs such a distortion, or an order of the orbitals or charges.", "In its magnetic order, a distortion strains the crystal by up to 2.0%, which is averaged out in the structure that is given."]}}